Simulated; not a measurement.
{"formula": "CaGeO3", "space_group": "C2/c", "property": "Seebeck coefficient against doping and temperature", "of": {"carriers": "holes"}, "method": {"name": "Boltzmann equation at a constant relaxation time, on HSE06's bands with spin–orbit coupling, as our own script fitted them to its levels and r²SCAN's", "program": "The DFT code and BoltzTraP2 26.3.1", "known_error": "In our only tests with gaps over 1 eV in r²SCAN, on three oxides and TiCoSb, whose gaps reach 2.2 eV, it fell short of all 14 measured coefficients, typically by a third."}, "notes": ["BoltzTraP2 interpolated the bands from 215 k-points that symmetry leaves distinct, and misses further points near the edges by about 3 meV.", "Each mass is that of one parabolic band with as many holes and the same conductivity or Seebeck coefficient.", "The values without an axis are for grains of all orientations side by side. In so low a symmetry the axes are the conductivity's principal ones, which are found anew at each doping and temperature.", "While one sign of carrier conducts, the coefficient depends on how the relaxation time changes with energy, and not on its length. The second set of values has scattering in proportion to the density of states, which in doped crystals missed measurements by more, nearly always falling short, and sometimes had the wrong sign.", "Doping only moves the Fermi level in the static crystal's bands, which is crude at 10²¹ per cm³. Phonon drag and polarons are left out, and whether the crystal can be so doped or so heated isn't calculated.", "The remaining notes are on the crystal's structure and ground state.", "The gap in r²SCAN is typically 20 to 30% too narrow, by our tests."], "caution": "Some of these results are doubtful; see the notes after them.", "structure": {"cell": {"a": 10.373, "b": 9.636, "c": 5.481, "beta": 102.03}, "sites": [["Ca", "4e", 0, 0.0959, 0.25], ["Ca", "4e", 0, 0.6958, 0.25], ["Ge", "8f", 0.2107, 0.4065, 0.2691], ["O", "8f", 0.1194, 0.0997, 0.6559], ["O", "8f", 0.1278, 0.2629, 0.139], ["O", "8f", 0.1493, 0.457, 0.5432]], "relaxed_in": "r²SCAN", "starting_structure": "a calculated one from the Alexandria database"}, "values": {"net_doping_per_cm3": [1e+18, 1e+19, 1e+20, 1e+21], "seebeck_coefficient_microvolt_per_K": {"300 K": [663, 466, 274, 117], "600 K": [750, 552, 355, 163], "900 K": [788, 589, 391, 194]}, "seebeck_coefficient_with_scattering_by_density_of_states_microvolt_per_K": {"300 K": [584, 387, 197, 48], "600 K": [686, 488, 292, 113], "900 K": [742, 544, 346, 157]}, "seebeck_coefficient_by_axis_microvolt_per_K": {"best conducting": {"300 K": [677, 480, 288, 129], "600 K": [761, 562, 365, 170], "900 K": [791, 592, 394, 195]}, "second": {"300 K": [622, 424, 229, 56], "600 K": [700, 502, 304, 114], "900 K": [755, 557, 359, 170]}, "third": {"300 K": [652, 454, 261, 99], "600 K": [738, 540, 343, 154], "900 K": [799, 601, 403, 214]}}, "conductivity_over_relaxation_time_1e18_per_ohm_m_s": {"300 K": [0.0095, 0.095, 0.94, 8.1], "600 K": [0.0071, 0.071, 0.7, 6.1], "900 K": [0.0053, 0.053, 0.53, 4.8]}, "conductivity_over_relaxation_time_by_axis_1e18_per_ohm_m_s": {"best conducting": {"300 K": [0.02, 0.2, 2.0, 19], "600 K": [0.016, 0.16, 1.6, 15], "900 K": [0.013, 0.13, 1.3, 12]}, "second": {"300 K": [0.0057, 0.057, 0.53, 3.1], "600 K": [0.0028, 0.028, 0.27, 1.9], "900 K": [0.0018, 0.018, 0.17, 1.4]}, "third": {"300 K": [0.0031, 0.03, 0.3, 2.3], "600 K": [0.002, 0.02, 0.2, 1.6], "900 K": [0.0015, 0.015, 0.15, 1.3]}}, "fermi_level_below_the_valence_band_top_eV": {"300 K": [-0.13, -0.07, -0.01, 0.08], "600 K": [-0.33, -0.21, -0.09, 0.04], "900 K": [-0.56, -0.38, -0.2, 0.0]}, "conductivity_mass_in_electron_masses": {"300 K": [3.0, 3.0, 3.0, 3.5], "600 K": [4.0, 4.0, 4.0, 4.6], "900 K": [5.3, 5.3, 5.3, 5.9]}, "seebeck_mass_in_electron_masses": {"300 K": [3.7, 3.7, 3.8, 4.4], "600 K": [3.7, 3.7, 3.6, 3.4], "900 K": [3.3, 3.3, 3.2, 3.0]}, "highest_power_factor_over_relaxation_time_1e10_W_per_m_K2_s": {"300 K": 11, "600 K": 17, "900 K": 18}, "doping_at_that_power_factor_per_cm3": {"300 K": 8e+20, "600 K": 8e+20, "900 K": 1e+21}, "seebeck_coefficient_at_that_power_factor_microvolt_per_K": {"300 K": 130, "600 K": 182, "900 K": 194}, "gap_of_these_bands_eV": 4.95}, "ground_state": {"method": "r²SCAN", "program": "dft", "energy_above_hull_meV_per_atom": 14, "magnetic_order": "none"}, "notes_on_the_results": {"notes": ["The bands are r²SCAN's, corrected by a fit to HSE06's own levels at 38 k-points. Near the edges the fit misses a point that is left out of it by about 2 meV, on average.", "The bands have a gap of 4.95 eV, against a gap of 3.83 eV in r²SCAN with spin–orbit coupling.", "Within 0.3 eV of their top, the valence bands have maxima at the zone-boundary point k = (1, 0, 0) (one valley) and at a point near k = (0.43, 0, 0.07) (2 valleys, 0.24 eV lower). Here k is in the reciprocal axes of the conventional cell. Valleys with a barrier of under 15 meV between them count as one.", "The highest power factor is sought among the dopings of 10¹⁷ to 10²¹ per cm³ that give the coefficient the carriers' own sign, and leave the Fermi level within 0.5 eV of the gap. At 900 K it is still rising at one of those limits.", "The remaining notes are on the crystal's structure and ground state.", "The crystal lies 14 meV per atom above another structure of this formula, one from the Materials Project in space group I4_1/a."]}, "run_times": {"this_property": ["r²SCAN+SOC single point with band energies, 6 runs (20 atoms, 40 k-points): from 10 s (bands at 8 k-points) to 57 s (bands at 78 k-points) on 16 vCPUs (AMD EPYC), summing to 3.2 min.", "Gaussian-process model of a hybrid's correction to the bands, 3 runs: 2 s each on 4 vCPUs (Intel Xeon), summing to 6 s.", "HSE06+SOC single point with band energies, 3 runs (20 atoms, 18 k-points, light settings): from 78 s to 81 s (both of those: bands at 9 k-points) on 32 vCPUs (AMD EPYC), summing to 4.0 min.", "BoltzTraP2, band interpolation and Boltzmann transport (20 atoms, 12 bands, 215 irreducible k-points): 4 s on 4 vCPUs (Intel Xeon).", "BoltzTraP2, band interpolation and search for valleys (20 atoms, 12 bands, 215 irreducible k-points): 2 s on 4 vCPUs (Intel Xeon).", "Together these used 3.0 vCPU-hours."]}}